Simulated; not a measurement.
{"formula": "NiAl", "space_group": "Pm-3m", "property": "the elastic constants, and the bulk, shear and Young's moduli", "method": {"name": "small strains, starting from the crystal as relaxed in optB86b-vdW", "program": "VASP 6.6.1", "run_in": "optB86b-vdW", "as_run": ["VASP strained the relaxed crystal, in optB86b-vdW."], "in_general": "The cell is strained slightly along each independent direction, its atoms are relaxed, and the elastic constants are read from the stresses, in the ground state's own method and magnetic order. The moduli are Hill's means for a dense polycrystal at 0 K. They say how a perfect crystal gives at first, and nothing of when it yields or breaks. Our DFT code, VASP or ABINIT gives the forces and stresses, and our own scripts fit the constants to them. Outside our DFT code they also relax the atoms, and they correct VASP's stress for its cutoff."}, "notes": ["VASP strained the relaxed crystal, in optB86b-vdW."], "caution": "Some of these results are doubtful; see the notes after them.", "structure": {"cell": {"a": 2.877}, "sites": [["Ni", "1a", 0, 0, 0], ["Al", "1b", 0.5, 0.5, 0.5]], "relaxed_in": "optB86b-vdW", "starting_structure": "a measured one from the Crystallography Open Database"}, "values": {"bulk_modulus_in_GPa": 167, "shear_modulus_in_GPa": 75, "Young's_modulus_in_GPa": 195}, "notes_on_the_results": {"notes": ["Elastic constants in GPa (atoms relaxed under strains of about 2%): C₁₁ = 216, C₁₂ = 142, C₄₄ = 119.", "A polycrystal, by Hill's mean: bulk modulus 167 GPa, shear modulus 74.6 GPa, Young's modulus 195 GPa, Poisson's ratio 0.31. The crystal is so anisotropic that the mean is only a rough guide, since Reuss's and Voigt's bounds put the shear modulus between 63.1 and 86.1 GPa."]}, "run_times": {"this_calculation": ["The learned potential PET-OMat, finite-difference Hessian to precondition DFT's relaxation, 2 runs (2 atoms): 1 s each on 4 vCPUs (Intel Xeon).", "VASP, optB86b-vdW relaxation in a fixed cell for the elastic constants, 2 runs (2 atoms, 28×28×28 k-mesh, 1 step): 3.2 to 3.6 min each on 16 vCPUs.", "Together these used 1.8 vCPU-hours."]}}